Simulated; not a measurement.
{"formula": "Co3Pd5", "space_group": "P4/mmm", "property": "plasma frequency and Fermi velocity", "method": {"name": "r²SCAN", "program": "The DFT code and BoltzTraP2 26.3.1", "known_error": "In our tests on 28 metals, its plasma frequencies missed the measured ones by 13% in the median and were mostly too high, most of all in the magnets Fe and FeSn, at 1.7 and 2.6 times the measured."}, "notes": ["BoltzTraP2 interpolated the bands from 180 irreducible k-points. The sums over the Fermi surface are at 300 K, without spin–orbit coupling. The plasma frequency is Drude's, unscreened. All electrons are taken to have one mean free path λ, which isn't calculated. Correlations that make electrons heavier are left out.", "These are the figures of the magnetic order that is given, and can change much with that order.", "The remaining notes are on the crystal's structure and ground state.", "r²SCAN puts the magnetic metals Cr, Fe and Co too low in energy beside many of their compounds, so one that has been made can seem unstable, most of all where that element is among its competing phases.", "r²SCAN can give a metal moments that are too large, or that the real one lacks, and can choose the wrong order."], "structure": {"cell": {"a": 2.688, "c": 15.078}, "sites": [["Co", "1a", 0, 0, 0], ["Co", "2h", 0.5, 0.5, 0.377], ["Pd", "1b", 0, 0, 0.5], ["Pd", "2g", 0, 0, 0.2583], ["Pd", "2h", 0.5, 0.5, 0.1193]], "relaxed_in": "r²SCAN", "starting_structure": "a calculated one from the Alexandria database"}, "values": {"plasma_frequency_eV": 6.28, "rms_fermi_velocity_1e5_m_per_s": 5.12, "resistivity_times_mean_free_path_1e-16_ohm_m2": 8.2, "lowest_plasma_frequency_eV": 5.54, "highest_plasma_frequency_eV": 6.62, "resistivity_times_mean_free_path_along_best_axis_1e-16_ohm_m2": 6.72, "resistivity_times_mean_free_path_along_worst_axis_1e-16_ohm_m2": 14.6, "spin_polarisation_of_current_percent": 43}, "ground_state": {"method": "r²SCAN", "program": "dft", "energy_above_hull_meV_per_atom": 23, "magnetic_order": "ferromagnetic"}, "notes_on_the_results": {"notes": ["The plasma frequency is 6.62 eV in the ab plane and 5.54 along c, with a root mean square of 6.28.", "The resistivity times λ is 6.72 × 10⁻¹⁶ Ω m² in the ab plane and 14.6 along c, with a harmonic mean of 8.20.", "The mean plasma frequency is 5.31 eV for the majority spin and 3.36 eV for the minority spin, which add in squares. In these sums the two spins have 0.15 and 0.64 states per eV and atom, with root-mean-square velocities of 10.0 and 3.03 × 10⁵ m/s. With one relaxation time, the current's spin polarisation is 43%, in favour of the majority spin."]}, "run_times": {"this_property": ["r²SCAN single point with band energies, 3 runs (8 atoms, 784 k-points, spin-polarised): from 14 s (bands at 84 k-points) to 24 s (bands at 320 k-points) on 16 vCPUs (AMD EPYC), summing to 56 s.", "BoltzTraP2, band interpolation and Boltzmann transport, 2 runs (8 atoms, 29 bands): 54 s (180 irreducible k-points) and 64 s (84 irreducible k-points) on 4 vCPUs (Intel Xeon).", "Together these used 23 vCPU-minutes."]}}